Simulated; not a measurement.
{"formula": "MnTe2O5", "space_group": "P4_2/nbc", "property": "band gap", "method": {"name": "HSE06, without phonons or spin–orbit coupling, but for the values that name the coupling", "program": "dft", "known_error": "In our tests on eight chalcogenides of divalent manganese, HSE06 missed the measured gap by 0.3 eV on average, and was about 1 eV too narrow in the one oxide."}, "notes": ["Excitations within a partly filled d shell can absorb light far below this gap.", "That is with the moments along c, and is only an estimate, since a magnet's band edges may be other states in the two methods.", "The remaining notes are on the crystal's structure and ground state.", "r²SCAN+U can choose the wrong magnetic order, or give one to a crystal that really has none."], "structure": {"origin_choice": 2, "cell": {"a": 8.814, "c": 12.967}, "sites": [["Mn", "4a", 0.25, 0.25, 0], ["Mn", "4c", 0.25, 0.25, 0.25], ["Te", "16k", 0.0381, 0.5643, 0.117], ["O", "8j", 0.5537, 0.5537, 0.25], ["O", "16k", 0.0248, 0.1242, 0.952], ["O", "16k", 0.1024, 0.17, 0.3655]], "relaxed_in": "r²SCAN+U (U = 1.7 eV on Mn)", "starting_structure": "a measured one from the Crystallography Open Database"}, "values": {"band_gap_eV": 3.19, "gap_type": "indirect", "valence_top_at": "A", "conduction_bottom_at": "Γ", "least_direct_gap_eV": 3.22, "least_direct_gap_at": "Γ", "band_gap_with_spin_orbit_eV": 3.15, "sizes_of_the_largest_moments_within_atomic_spheres_μB": {"Mn": 4.39}}, "ground_state": {"method": "r²SCAN+U", "program": "dft", "energy_above_hull_meV_per_atom": 3, "band_gap_eV": 2.3, "band_gap_with_spin_orbit_eV": 2.26, "magnetic_order": "antiferromagnetic"}, "notes_on_the_results": {"notes": ["The gap with spin–orbit coupling is HSE06's, less the 0.04 eV that the coupling takes from the gap in r²SCAN+U on this structure."]}, "run_times": {"this_property": ["HSE06 single point with band energies (64 atoms, 4 k-points, bands at 3 k-points, spin-polarised): 91 s on 32 vCPUs (AMD EPYC)."]}}